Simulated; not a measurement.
{"material": "amorphous SiO₂/largely crystalline HfO₂ with an oxide layer of 75% Mg and 25% Ba", "family": "dipole layers between amorphous silica and largely crystalline hafnia", "design": {"dopant": "Mg", "codopant": "Ba", "share": 25}, "added_cations_1e14_per_cm2": {"Ba": 1.81, "Mg": 5.44}, "method": "Learned potentials made this structure. NEP89 quenched the two films, and PET-MAD relaxed them, and then, with every mass set to 25 u, melted the middle of the stack at 5000 K, held it at 3200 K for 4.5 ps, cooled it to 1400 K in 9 ps and then to 100 K, and relaxed it. r²SCAN at 500 eV (PAW, Γ point, dipole correction) then relaxed it for up to 12 steps, towards 0.12 eV/Å. Atoms tagged 0 stayed where the potentials put them, and those tagged 2 moved as one body. The undoped stacks' and crystalline oxides' values were calculated beforehand in the DFT code, with the same PAW files. A threshold shift is the vacuum step of a blank, which is the same stack with a layer of HfO₂, less this stack's.", "check_against_measurements": "This method missed its check: for six elements, differences between mean shifts were 0.32 V off, where 0.25 was allowed and predicting no change gives 0.44. That supports a large change's direction, and not its size. The other quantities are unchecked. No measured shift was compared for Ba.", "limits": "There is no silicon channel, gate metal or fixed charge, and the layer was put at the interface by hand. The potentials have no explicit long-range electrostatics. PET-MAD's energies favour large dipoles more than r²SCAN's do, so it probably exaggerates differences between layers. The slab's free faces can set its gap. The melt's height is fixed by an assumed volume for each oxide, which the added thickness mostly repeats.", "note": "This is one small glass. Its step scatters from glass to glass by 0.6 to 1.2 V, depending on the layer, so only the mean of many is a prediction. A state's shares are as the DFT code divides it among the atoms, and another division would give other shares.", "zero_of_the_shifts": "The blank only adds HfO₂ to HfO₂, which should shift nothing, yet its vacuum step lies 0.26 ± 0.05 V from that of the stack with no layer, for an unknown cause. So the zero of these shifts is unsure by about that much, and those from the blank were mostly more negative than the measured ones.", "threshold_shift_of_all_cells_V": {"mean": -0.705, "standard_error": 0.079, "cells": 128, "mean_from_the_stack_with_no_layer": -0.441}, "r2SCAN": {"vacuum_step_hafnia_less_silica_eV": -0.072, "slab_gap_eV": 4.009, "highest_filled_state_shares": {"O": 0.94, "Si": 0.0, "Hf": 0.04, "Mg": 0.01, "Ba": 0.0}, "lowest_empty_state_shares": {"O": 0.67, "Si": 0.17, "Hf": 0.02, "Mg": 0.1, "Ba": 0.03}, "threshold_shift_V": -1.588, "largest_force_left_eV_per_angstrom": 0.562, "dopants": {"Ba": {"effective_coordination_number": 5.52, "oxygen_bond_angstrom": 2.721, "share_of_its_oxygens_on_Si": 0.36, "share_of_its_oxygens_on_Hf": 0.64}, "Mg": {"effective_coordination_number": 3.94, "oxygen_bond_angstrom": 2.003, "share_of_its_oxygens_on_Si": 0.57, "share_of_its_oxygens_on_Hf": 0.61}}, "Si_O_Si_bridges": 43, "oxygens_on_one_Si": 10, "O_O_bonds": 0}, "structure_from_the_learned_potentials": {"cell_angstrom": [10.5, 10.5, 28.0], "elements": "O O O O O O Si O O O O Si O Si O O O O O O Si Si O O O Si O O Si Si O O Si O O O Si Si O O O Si O Si O Si O O O O O Si Si Si O O Si Si O Si O Si O Si O O O Si O O O Si O Hf Hf O O Hf O Hf Hf O O Hf O O Hf O O O O O Hf Hf Hf O O O O O O Hf O Hf O O O Hf O Hf O Hf Hf Hf O O Hf O O O O O O Hf O O O O O O O O Hf O O O Hf Hf O O Hf Hf O O Mg Mg Ba O O O O Ba O Mg O O O Mg Mg Mg", "tags": "0111001010010010101010111001010000101100101101000110011100100100110111011222112211222222211111112221222212221112211111212111122211211221212221111111111111111111", "positions_angstrom": [[5.513, 0.102, 5.392], [9.778, 0.542, 9.627], [10.21, 6.38, 11.88], [5.897, 7.172, 10.41], [1.048, 9.253, 6.156], [4.401, 6.578, 8.281], [4.372, 3.527, 9.522], [0.268, 1.223, 5.351], [5.527, 0.584, 12.364], [9.171, 1.807, 7.337], [7.974, 6.078, 5.223], [4.987, 7.182, 13.743], [6.774, 4.021, 6.202], [9.333, 6.546, 7.965], [7.43, 2.153, 11.4], [2.059, 8.61, 8.47], [9.745, 8.882, 10.977], [5.366, 3.629, 8.283], [9.16, 6.751, 9.589], [2.837, 3.448, 8.843], [5.003, 7.747, 9.19], [8.251, 4.642, 6.002], [7.158, 5.029, 11.368], [8.04, 7.555, 12.272], [5.758, 4.096, 15.555], [6.03, 10.327, 8.406], [4.247, 4.987, 6.238], [6.273, 0.104, 9.992], [10.263, 1.562, 8.49], [2.311, 8.609, 10.074], [8.074, 7.434, 7.41], [4.642, 2.486, 5.984], [9.298, 1.867, 5.717], [9.106, 3.44, 5.28], [10.342, 0.761, 12.144], [2.879, 0.58, 5.891], [6.068, 1.431, 11.106], [1.269, 5.978, 11.644], [4.71, 0.629, 7.866], [7.489, 8.835, 5.296], [3.87, 6.72, 14.816], [4.408, 0.924, 6.276], [1.983, 7.327, 11.001], [0.673, 2.143, 12.576], [7.22, 0.104, 7.353], [5.741, 5.674, 11.218], [5.75, 8.758, 8.169], [9.016, 5.047, 7.391], [2.831, 7.26, 6.335], [1.678, 2.493, 11.276], [1.585, 9.926, 10.663], [1.318, 0.357, 6.272], [1.547, 7.996, 7.062], [1.56, 3.433, 9.931], [4.574, 4.851, 10.428], [1.351, 4.954, 10.394], [7.268, 7.373, 5.977], [4.265, 6.544, 6.659], [6.526, 7.046, 14.351], [5.257, 3.793, 6.67], [1.049, 0.831, 7.809], [8.151, 7.36, 13.937], [5.643, 7.14, 6.016], [7.098, 10.354, 5.741], [4.828, 2.272, 10.438], [3.974, 8.715, 10.106], [0.276, 7.023, 7.345], [10.49, 10.291, 10.87], [4.958, 6.03, 12.597], [0.221, 2.97, 9.14], [8.124, 0.929, 5.079], [9.203, 7.372, 11.117], [3.863, 2.459, 17.526], [0.513, 1.999, 22.49], [0.514, 7.254, 22.488], [5.766, 3.152, 22.912], [2.162, 4.057, 15.47], [9.23, 3.483, 17.535], [9.267, 8.404, 22.913], [9.264, 9.839, 21.384], [0.346, 0.528, 18.64], [9.387, 7.334, 18.368], [2.258, 8.402, 22.914], [7.513, 7.256, 22.493], [7.513, 0.75, 20.904], [4.012, 0.75, 20.902], [2.263, 4.588, 21.392], [5.764, 8.404, 22.921], [9.264, 5.962, 22.862], [5.844, 7.358, 19.169], [7.461, 10.027, 17.164], [2.038, 7.188, 18.191], [5.878, 8.763, 17.635], [2.47, 7.664, 16.146], [7.576, 0.865, 18.723], [1.15, 2.117, 17.572], [7.517, 3.476, 21.097], [4.013, 6.001, 20.906], [0.516, 5.993, 20.909], [7.211, 7.318, 16.984], [0.515, 3.467, 21.099], [4.013, 7.252, 22.493], [5.76, 0.712, 22.858], [2.262, 9.837, 21.383], [10.104, 3.361, 12.783], [0.513, 8.717, 21.09], [2.266, 5.96, 22.863], [5.765, 4.593, 21.387], [4.251, 7.67, 17.236], [4.152, 0.764, 18.659], [8.812, 5.934, 14.454], [5.763, 9.84, 21.389], [9.267, 4.59, 21.39], [7.594, 6.27, 18.749], [2.28, 10.397, 19.136], [9.2, 10.004, 19.297], [5.764, 3.513, 17.553], [5.793, 10.006, 19.283], [2.261, 3.149, 22.92], [3.979, 5.007, 17.244], [4.014, 3.475, 21.102], [0.903, 6.626, 15.47], [2.295, 4.817, 19.274], [4.066, 6.308, 18.773], [9.228, 4.852, 19.296], [9.262, 0.709, 22.857], [4.014, 8.724, 21.104], [0.513, 0.743, 20.905], [5.734, 4.835, 19.158], [0.393, 4.79, 17.357], [7.512, 6.002, 20.909], [9.335, 2.009, 18.884], [0.425, 6.179, 18.823], [9.264, 3.152, 22.917], [5.762, 5.962, 22.861], [4.662, 10.336, 16.988], [7.514, 2.006, 22.486], [2.269, 3.775, 17.487], [7.512, 8.724, 21.102], [2.262, 0.707, 22.855], [4.012, 2.002, 22.488], [0.429, 4.91, 14.684], [10.208, 0.018, 16.767], [2.193, 9.41, 15.561], [5.386, 9.307, 11.57], [8.424, 3.706, 11.799], [7.989, 0.822, 14.908], [1.666, 5.357, 13.06], [8.624, 8.667, 14.732], [7.495, 2.272, 17.106], [5.844, 1.994, 18.977], [3.747, 0.402, 14.453], [7.632, 4.77, 17.342], [3.983, 4.806, 15.21], [9.858, 3.139, 15.616], [1.438, 1.717, 13.927], [4.735, 8.652, 13.216], [7.118, 5.596, 15.64], [0.654, 1.495, 15.732], [8.984, 8.728, 16.814]]}, "structure_after_r2SCAN": {"cell_angstrom": [10.5, 10.5, 28.0], "elements": "O O O O O O Si O O O O Si O Si O O O O O O Si Si O O O Si O O Si Si O O Si O O O Si Si O O O Si O Si O Si O O O O O Si Si Si O O Si Si O Si O Si O Si O O O Si O O O Si O Hf Hf O O Hf O Hf Hf O O Hf O O Hf O O O O O Hf Hf Hf O O O O O O Hf O Hf O O O Hf O Hf O Hf Hf Hf O O Hf O O O O O O Hf O O O O O O O O Hf O O O Hf Hf O O Hf Hf O O Mg Mg Ba O O O O Ba O Mg O O O Mg Mg Mg", "tags": "0111001010010010101010111001010000101100101101000110011100100100110111011222112211222222211111112221222212221112211111212111122211211221212221111111111111111111", "positions_angstrom": [[5.513, 0.102, 5.392], [9.775, 0.516, 9.59], [10.275, 6.411, 11.893], [5.902, 7.134, 10.358], [1.048, 9.253, 6.156], [4.401, 6.578, 8.281], [4.36, 3.495, 9.513], [0.268, 1.223, 5.351], [5.869, 0.689, 12.354], [9.171, 1.807, 7.337], [7.974, 6.078, 5.223], [4.742, 7.382, 13.512], [6.774, 4.021, 6.202], [9.333, 6.546, 7.965], [7.568, 2.296, 11.074], [2.059, 8.61, 8.47], [9.844, 8.891, 10.955], [5.366, 3.629, 8.283], [9.206, 6.73, 9.578], [2.837, 3.448, 8.843], [4.997, 7.752, 9.184], [8.251, 4.642, 6.002], [6.928, 5.028, 11.638], [8.002, 7.576, 12.052], [5.293, 4.085, 15.012], [6.03, 10.327, 8.406], [4.247, 4.987, 6.238], [6.329, 0.13, 9.964], [10.263, 1.562, 8.49], [2.351, 8.681, 10.062], [8.074, 7.434, 7.41], [4.642, 2.486, 5.984], [9.298, 1.867, 5.717], [9.106, 3.44, 5.28], [10.281, 0.843, 12.071], [2.879, 0.58, 5.891], [6.212, 1.522, 11.016], [1.34, 6.012, 11.561], [4.71, 0.629, 7.866], [7.489, 8.835, 5.296], [3.62, 6.973, 14.576], [4.408, 0.924, 6.276], [2.003, 7.383, 10.938], [0.662, 2.22, 12.471], [7.22, 0.104, 7.353], [5.583, 5.705, 11.226], [5.75, 8.758, 8.169], [9.016, 5.047, 7.391], [2.831, 7.26, 6.335], [1.687, 2.534, 11.186], [1.636, 10.011, 10.643], [1.318, 0.357, 6.272], [1.547, 7.996, 7.062], [1.534, 3.487, 9.87], [4.506, 4.828, 10.39], [1.311, 5.026, 10.27], [7.268, 7.373, 5.977], [4.265, 6.544, 6.659], [6.315, 7.113, 13.964], [5.257, 3.793, 6.67], [1.049, 0.831, 7.809], [7.965, 7.333, 13.704], [5.643, 7.14, 6.016], [7.098, 10.354, 5.741], [4.86, 2.255, 10.436], [4.01, 8.771, 10.073], [0.276, 7.023, 7.345], [10.53, 10.328, 10.844], [4.579, 6.201, 12.403], [0.206, 2.992, 9.086], [8.124, 0.929, 5.079], [9.287, 7.393, 11.076], [3.514, 2.357, 16.951], [0.156, 1.941, 22.007], [0.157, 7.196, 22.005], [5.409, 3.094, 22.429], [1.845, 4.052, 15.057], [8.844, 3.387, 16.984], [8.91, 8.345, 22.43], [8.907, 9.78, 20.902], [-0.003, 0.501, 18.252], [8.989, 7.244, 17.926], [1.901, 8.343, 22.432], [7.156, 7.197, 22.01], [7.156, 0.691, 20.421], [3.656, 0.691, 20.419], [1.906, 4.53, 20.909], [5.407, 8.345, 22.438], [8.907, 5.903, 22.379], [5.504, 7.289, 18.741], [7.139, 9.936, 16.736], [1.587, 7.188, 17.719], [5.551, 8.682, 17.211], [2.126, 7.887, 15.802], [7.204, 0.817, 18.251], [0.848, 2.006, 17.109], [7.16, 3.418, 20.614], [3.656, 5.942, 20.424], [0.16, 5.934, 20.426], [6.766, 7.171, 16.525], [0.158, 3.408, 20.616], [3.656, 7.193, 22.01], [5.404, 0.653, 22.376], [1.905, 9.778, 20.9], [10.15, 3.502, 12.598], [0.156, 8.658, 20.607], [1.909, 5.901, 22.38], [5.408, 4.534, 20.904], [3.813, 7.739, 16.969], [3.818, 0.711, 18.192], [8.537, 5.863, 14.172], [5.406, 9.782, 20.906], [8.91, 4.532, 20.908], [7.21, 6.148, 18.28], [1.945, 10.337, 18.664], [8.837, 9.954, 18.828], [5.375, 3.473, 17.041], [5.444, 9.968, 18.817], [1.904, 3.09, 22.437], [3.634, 4.964, 16.793], [3.657, 3.416, 20.619], [0.706, 6.774, 14.989], [1.885, 4.759, 18.766], [3.698, 6.251, 18.323], [8.89, 4.769, 18.794], [8.905, 0.651, 22.374], [3.657, 8.665, 20.621], [0.156, 0.684, 20.422], [5.386, 4.763, 18.678], [0.008, 4.78, 16.731], [7.155, 5.944, 20.426], [8.968, 1.946, 18.363], [0.043, 6.095, 18.337], [8.907, 3.093, 22.434], [5.405, 5.903, 22.378], [4.384, 10.283, 16.532], [7.157, 1.947, 22.003], [1.926, 3.682, 16.999], [7.156, 8.665, 20.619], [1.905, 0.648, 22.372], [3.655, 1.943, 22.005], [0.175, 4.961, 14.431], [9.959, -0.209, 16.415], [2.007, 9.736, 15.263], [5.542, 9.426, 11.51], [8.365, 3.838, 11.813], [7.974, 0.776, 14.522], [1.838, 5.342, 12.91], [8.478, 8.608, 14.486], [7.099, 2.182, 16.6], [5.463, 1.972, 18.485], [3.83, 0.772, 14.193], [7.239, 4.665, 16.844], [3.524, 4.948, 14.586], [9.448, 2.989, 15.151], [1.448, 1.728, 13.757], [4.606, 8.874, 13.003], [6.706, 5.529, 15.186], [0.795, 0.785, 15.387], [8.697, 8.696, 16.537]]}, "run_times": ["melt and quench of 2 cells with the learned potential PET-MAD, 64 runs (160 atoms): 1,922 to 4,741 s each on 4 vCPUs (AMD EPYC, Intel Xeon).", "r²SCAN relaxation, 128 runs (160 atoms): 96 to 1,049 s each on 16 vCPUs (AMD EPYC, Intel Xeon).", "HSE06 single point, 4 runs (160 atoms): 416 to 700 s each on 16 vCPUs (AMD EPYC, Intel Xeon)."]}